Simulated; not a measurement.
{"formula": "Y8P3OS4", "space_group": "R-3m", "property": "electric field gradients and quadrupole couplings", "method": {"name": "r²SCAN", "program": "dft", "known_error": "In our tests on 74 crystals, 83 quadrupole couplings of various elements lay typically 10% from the measured ones, and within 25% four times in five, though small ones can be far off."}, "notes": ["The gradients are for atoms at rest. Vzz is the tensor's principal value of largest size. A coupling is the size of eQVzz/h, for the isotope's tabulated quadrupole moment Q (Stone, IAEA, INDC(NDS)-0833, 2021). A site's number counts its element's sites in the structure's order.", "At Y1, Y2, P, S1 and S2, a coarser mesh of k-points may change the gradient by up to a quarter, or by 0.04 × 10²¹ V/m² where it is small."], "structure": {"cell": {"a": 7.769, "c": 19.239}, "sites": [["Y", "6c", 0, 0, 0.2474], ["Y", "18h", 0.1611, 0.8389, 0.5776], ["P", "9d", 0.5, 0, 0.5], ["O", "3b", 0, 0, 0.5], ["S", "3a", 0, 0, 0], ["S", "9e", 0.5, 0, 0]], "relaxed_in": "r²SCAN", "starting_structure": "a calculated one from the Alexandria database"}, "values": {"sites": {"Y1": {"Vzz_1e21_V_per_m2": 0.54, "asymmetry": 0.0}, "Y2": {"Vzz_1e21_V_per_m2": 6.86, "asymmetry": 0.06}, "P": {"Vzz_1e21_V_per_m2": -0.72, "asymmetry": 0.51}, "O": {"Vzz_1e21_V_per_m2": 0.75, "asymmetry": 0.0, "Vzz_axis": "along c", "isotope": "17O", "quadrupole_coupling_size_MHz": 0.461, "highest_NQR_line_MHz": 0.138}, "S1": {"Vzz_1e21_V_per_m2": -0.68, "asymmetry": 0.0, "isotope": "33S", "quadrupole_coupling_size_MHz": 1.14, "highest_NQR_line_MHz": 0.57}, "S2": {"Vzz_1e21_V_per_m2": 1.54, "asymmetry": 0.14, "isotope": "33S", "quadrupole_coupling_size_MHz": 2.58, "highest_NQR_line_MHz": 1.3}}}, "ground_state": {"method": "r²SCAN", "program": "dft", "energy_above_hull_meV_per_atom": 94, "magnetic_order": "none"}, "notes_on_the_results": {"notes": ["By Löwdin's projections, O's p orbital along the axis of Vzz holds 1.66 electrons, and the two across it 1.67 each on average. These counts move charge from anions to cations, so they compare only between sites with like neighbours, and to about 0.03 electron. In our tests an imbalance of under 0.2 electron followed the gradient poorly."]}, "run_times": {"this_property": ["r²SCAN single point with electric field gradients, 2 runs (16 atoms): 7 s (320 k-points) and 12 s (8×8×8 k-mesh) on 16 vCPUs (Intel Xeon).", "r²SCAN single point (16 atoms, 9×9×9 k-mesh): 28 s on 16 vCPUs (Intel Xeon).", "Together these used 13 vCPU-minutes."]}}